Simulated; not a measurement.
{"formula": "K4MnMo3O12", "space_group": "P-1", "property": "effective masses", "method": {"name": "r²SCAN+U without spin–orbit coupling or phonons, as the bare bands' conductivity masses, averaged over each edge's carriers at 300 K", "program": "The DFT code and BoltzTraP2 26.3.1"}, "notes": ["A carrier's mass is the harmonic mean over directions.", "The distance to the next band is the least at one k-point, among the states within 0.1 eV of the edge.", "The moments are held in their order, which a real crystal may have lost at 300 K. Another order, even of nearly the same energy, can halve or double a heavy mass.", "Values are capped at 50 mₑ. A heavier mass is only rough, and the interpolation's noise can make it far too light.", "These masses can depend strongly on the U, and with the same U two codes differed by a quarter in one of our tests. Real carriers in such a crystal may hop as small polarons, which are left out.", "Coordinates of k are in the reciprocal axes of the conventional cell.", "The remaining notes are on the crystal's structure and ground state.", "In our tests on oxides of divalent Mn or Ni, the gap in r²SCAN with a U was mostly too narrow, by up to 1.8 eV.", "r²SCAN+U can choose the wrong magnetic order, or give one to a crystal that really has none."], "caution": "Some of these results are doubtful; see the notes after them.", "structure": {"cell": {"a": 7.748, "b": 9.913, "c": 10.065, "alpha": 92.92, "beta": 106.54, "gamma": 105.44}, "sites": [["K", "1a", 0, 0, 0], ["K", "1d", 0.5, 0, 0], ["K", "2i", 0.1445, 0.5663, 0.8838], ["K", "2i", 0.2474, 0.5261, 0.4732], ["K", "2i", 0.2761, 0.2371, 0.7766], ["Mn", "2i", 0.3476, 0.1214, 0.4504], ["Mo", "2i", 0.1189, 0.8487, 0.6112], ["Mo", "2i", 0.2571, 0.8084, 0.2479], ["Mo", "2i", 0.3804, 0.3608, 0.1869], ["O", "2i", 0.0531, 0.6912, 0.2658], ["O", "2i", 0.1074, 0.1482, 0.4967], ["O", "2i", 0.104, 0.6713, 0.6311], ["O", "2i", 0.1757, 0.9461, 0.7767], ["O", "2i", 0.201, 0.4413, 0.1327], ["O", "2i", 0.2483, 0.9867, 0.2651], ["O", "2i", 0.2643, 0.7824, 0.0767], ["O", "2i", 0.3031, 0.9175, 0.5361], ["O", "2i", 0.3436, 0.2175, 0.0593], ["O", "2i", 0.387, 0.3084, 0.3568], ["O", "2i", 0.4032, 0.5117, 0.7904], ["O", "2i", 0.4623, 0.7739, 0.3599]], "relaxed_in": "r²SCAN+U (U = 1.7 eV on Mn and 2.7 eV on Mo)", "starting_structure": "a calculated one from the Materials Project"}, "values": {"electron_mass_mₑ": 11, "electron_masses_by_direction_mₑ": {"along a": 3.7, "at 17° from [111]": "over 50", "at 15° from [01−1]": "over 50"}, "electron_density_of_states_mass_mₑ": 9.9, "effective_density_of_conduction_states_at_300_K_per_cm3": 7.8e+20, "conduction_bottom_at": "zone-boundary point k = (0, 0.5, −0.5)", "distance_to_the_next_conduction_band_of_its_spin_eV": 0.03, "hole_mass_mₑ": "over 50", "hole_masses_by_direction_mₑ": {"at 3° from a": "over 50", "at 8° from the normal to the ac plane": "over 50", "at 2° from the normal to the ab plane": "over 50"}, "hole_density_of_states_mass_mₑ": 20, "effective_density_of_valence_states_at_300_K_per_cm3": 2.3e+21, "valence_top_at": "zone-boundary point k = (0, 0.5, −0.5)", "distance_to_the_next_valence_band_of_its_spin_eV": 0.71}, "ground_state": {"method": "r²SCAN+U", "program": "dft", "energy_above_hull_meV_per_atom": 0, "magnetic_order": "antiferromagnetic"}, "notes_on_the_results": {"notes": ["Electrons, whose edge lies at the zone-boundary point k = (0, 0.5, −0.5): 3.71 mₑ along a, 240 at 17° from [111] and 430 at 15° from [01−1], with a harmonic mean of 10.9. Their density-of-states mass, with all bands and valleys, is 9.90 mₑ. At the edge's own wavevector, the next band of its spin lies 0.15 eV higher. Among the states within 0.1 eV of the edge, that vertical distance falls to about 0.03 eV.", "Holes, whose edge lies at the zone-boundary point k = (0, 0.5, −0.5): 500 mₑ at 3° from a, 2400 at 8° from the normal to the ac plane and 4800 at 2° from the normal to the ab plane, with a harmonic mean of 1100. Their density-of-states mass, with all bands and valleys, is 20.4 mₑ. At the edge's own wavevector, the next band of its spin lies 0.71 eV lower. Among the states within 0.1 eV of the edge, that vertical distance is no smaller."], "on_the_method": {"known_error": "We have no test on magnets or on bands as narrow as its electrons' and holes', whose masses depend strongly on the functional and the U, and whose real carriers often hop as small polarons."}}, "run_times": {"this_property": ["r²SCAN+U single point with band energies, 4 runs (40 atoms, 60 k-points, spin-polarised): from 2.4 min (bands at 46 k-points) to 10 min (bands at 320 k-points) on 16 vCPUs (AMD EPYC), summing to 28 min.", "BoltzTraP2, band interpolation and Boltzmann transport (40 atoms, 24 bands, 224 irreducible k-points): 5 s on 4 vCPUs (AMD EPYC).", "Together these used 7.5 vCPU-hours."]}}